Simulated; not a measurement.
{"formula": "Sr2YTaO6", "space_group": "P2_1/c", "property": "dielectric response", "method": {"name": "r²SCAN perturbation theory, at 0 K", "program": "dft", "known_error": "In our tests against measurements, in r²SCAN, electronic permittivities under 5, in transition metals' compounds, were typically 10% off (4 crystals), and static ones from 20 to 40 were 16% off (20, mostly measured at room temperature)."}, "notes": ["The indices and the reflectance, at normal incidence, hold well below the gap and above the vibrations, and the polarisability is by Clausius and Mossotti's relation. A single permittivity is a mean over directions, and the single index and the reflectance follow from the mean electronic permittivity. The principal indices are listed lowest first, and the birefringence is their spread.", "Tensors have x along a and y in the plane of a and b, and a Born tensor is that of the atom at its site's listed position, with a row for each direction of the field. An element's sites are numbered in the structure's order.", "The listed frequencies are harmonic, at Γ and transverse, with each degenerate set given once. Stability away from Γ wasn't calculated.", "The values leave out spin–orbit coupling.", "The remaining notes are on the crystal's structure and ground state.", "In a wide-gap oxide of Ti, V, Nb, Ta, Mo or W, the gap in r²SCAN is typically 0 to 15% below the measured edge of absorption, by our tests."], "values": {"static_permittivity": 26.4, "electronic_permittivity": 4.04, "ionic_permittivity": 22.3, "refractive_index": 2.01, "principal_refractive_indices": [2.004, 2.011, 2.014], "birefringence": 0.01, "reflectance_below_the_gap": 0.113, "electronic_polarisability_Å3_per_formula_unit": 16.9, "static_permittivity_tensor": [[24.4, 0, 0.1], [0, 26.1, 0], [0.1, 0, 28.6]], "electronic_permittivity_tensor": [[4.05, 0, -0.01], [0, 4.04, 0], [-0.01, 0, 4.02]], "born_charges_e": [{"site": "Sr", "mean": 2.47, "tensor": [[2.53, -0.12, -0.05], [-0.14, 2.46, 0.03], [0.02, 0.07, 2.43]]}, {"site": "Y", "mean": 4.44, "tensor": [[4.43, -0.3, 0.44], [0.2, 4.45, 0.07], [-0.32, 0.15, 4.44]]}, {"site": "Ta", "mean": 6.59, "tensor": [[6.6, -0.24, -0.32], [0.07, 6.58, -0.09], [0.16, -0.12, 6.6]]}, {"site": "O1", "mean": -2.67, "tensor": [[-1.97, -0.03, -0.31], [-0.08, -1.75, 0.1], [-0.29, 0.1, -4.27]]}, {"site": "O2", "mean": -2.66, "tensor": [[-3.24, 1.21, 0.16], [1.21, -2.91, -0.08], [0.18, -0.07, -1.83]]}, {"site": "O3", "mean": -2.66, "tensor": [[-2.83, -1.18, 0.15], [-1.23, -3.31, 0.25], [0.17, 0.26, -1.84]]}], "infrared_active_frequencies_cm-1": [87, 94, 100, 100, 117, 122, 126, 142, 144, 183, 201, 202, 206, 210, 216, 232, 235, 243, 248, 263, 292, 298, 305, 319, 351, 365, 438, 502, 509, 511, 520, 525, 530], "permittivity_that_each_adds": [0.05, 0.31, 0.49, 1.52, 0.01, 0.17, 1.9, 1.49, 1.26, 0.99, 0.17, 2.25, 2.76, 0.96, 1.06, 0.0, 0.11, 0.47, 0.09, 1.82, 0.01, 1.09, 1.23, 0.47, 0.03, 0.01, 0.01, 0.04, 0.04, 0.52, 0.52, 0.04, 0.46], "other_optical_frequencies_cm-1": [104, 110, 118, 126, 141, 152, 154, 161, 178, 226, 268, 276, 348, 378, 406, 417, 422, 449, 567, 570, 575, 707, 786, 800], "highest_polar_longitudinal_frequency_cm-1": 701}, "measured": ["Measured on Sr(Y0.5Ta0.5)O3 (alloy, perovskite): static permittivity 28 (ceramic, microwave frequency)."], "structure": {"cell": {"a": 5.808, "b": 5.884, "c": 10.07, "beta": 125.02}, "sites": [["Sr", "4e", 0.258, 0.0363, 0.7496], ["Y", "2a", 0, 0, 0], ["Ta", "2d", 0.5, 0, 0.5], ["O", "4e", 0.1848, 0.0238, 0.2655], ["O", "4e", 0.2676, 0.6973, 0.041], ["O", "4e", 0.3502, 0.226, 0.0447]], "relaxed_in": "r²SCAN", "starting_structure": "a measured one from the Crystallography Open Database"}, "ground_state": {"method": "r²SCAN", "program": "dft", "energy_above_hull_meV_per_atom": 0, "magnetic_order": "none"}, "notes_on_the_results": {"notes": ["Of the 22.3 that the ions add to the mean permittivity, 2.76 comes from the vibration at 206 cm⁻¹ (kinetic energy 49% Y, 37% O and 11% Ta), 2.25 from that at 202 cm⁻¹ (42% Y, 41% O and 11% Ta) and 1.90 from that at 126 cm⁻¹ (51% Sr, 22% Ta, 15% O and 12% Y). The lowest vibration that adds 0.1 or more is at 94 cm⁻¹ (65% Sr and 29% Ta), and adds 0.31. The polar vibrations' mean frequency, weighted by what each adds and taken over inverse squares, is 170 cm⁻¹.", "The lowest optical vibration's kinetic energy is 41% Ta, 37% Sr and 15% O, and the highest one's 100% O.", "The structure's symmetry forbids piezoelectricity."]}, "run_times": {"this_property": ["r²SCAN DFPT Γ-point phonons, permittivity and Born charges with their ground state (20 atoms, 36 k-points, 144-point k-mesh for the field's response in a reduced basis): 7.7 min on 16 vCPUs (Intel Xeon)."]}}